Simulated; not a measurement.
{"formula": "K2MgCdSb2", "space_group": "P-4m2", "property": "spin–orbit splittings at the band edges", "method": {"name": "r²SCAN with spin–orbit coupling", "program": "dft", "known_error": "In our tests on 11 semiconductors with no atom heavier than tellurium, r²SCAN's split-off energies were typically 5% under the measured ones (in Carrier and Wei, arXiv:cond-mat/0403409), while its gaps are usually too narrow, and its spin splittings have had only one test against measurement (Sakano et al., arXiv:1205.3005)."}, "notes": ["The bands, and so the gap, were made self-consistent with spin–orbit coupling, with no atom moved.", "The remaining notes are on the crystal's structure and ground state.", "Without spin–orbit coupling, a narrow gap in r²SCAN+rVV10 of a compound of Sb, Te, Hg or Tl can be too wide as well as too narrow.", "With spin–orbit coupling a gap in r²SCAN+rVV10 is usually too narrow, so it needn't be nearer the real one than the gap without."], "values": {"r²SCAN_gap_without_the_coupling_eV": 0.86, "r²SCAN_gap_with_the_coupling_eV": 0.67, "valence_top_at": "Z", "conduction_bottom_at": "Γ", "valence_spin_splitting_meV": 0, "valence_spin_splitting_coefficient_α_eV_Å": "under 0.05", "conduction_spin_splitting_meV": 0, "conduction_spin_splitting_coefficient_α_eV_Å": 0.14}, "structure": {"cell": {"a": 4.774, "c": 8.237}, "sites": [["K", "2g", 0, 0.5, 0.3488], ["Mg", "1a", 0, 0, 0], ["Cd", "1b", 0.5, 0.5, 0], ["Sb", "2g", 0, 0.5, 0.7926]], "relaxed_in": "r²SCAN+rVV10", "starting_structure": "a calculated one from the Open Quantum Materials Database"}, "ground_state": {"method": "r²SCAN+rVV10", "program": "dft", "energy_above_hull_meV_per_atom": 0, "magnetic_order": "none"}, "notes_on_the_results": {"notes": ["Without the coupling, neither edge is a threefold level that lies clear of the other bands, so no split-off energy is given.", "Spins at the valence edge: the band's two branches lie within 1 meV of each other. Near Z they have no splitting that is linear in k, or one with a coefficient under 0.05 eV Å. The fit gives about 0.026, which is too small to be resolved here.", "Spins at the conduction edge: the band's two branches lie within 1 meV of each other. Near Γ they part by 2αk, with a linear coefficient α of 0.14 eV Å across [0 0 1] and next to nothing along it. The spins turn the opposite way to k as k goes round the point, in Dresselhaus's pattern. Their component along any one axis makes up at most 50% of their squared length, with each direction of k weighted by its splitting squared. Rashba's pattern makes up 0% of the spins' squared length, with the same weights."]}, "run_times": {"this_property": ["r²SCAN single point, 2 runs (6 atoms): 4 s (75 k-points) and 7 s (192 k-points) on 4 vCPUs.", "r²SCAN single point with band energies, 6 runs (6 atoms, 128 k-points): from 5 s (bands at 6 k-points) to 24 s (bands at 73 k-points) on 4 vCPUs, summing to 63 s.", "r²SCAN+SOC single point with band energies (6 atoms, 72 k-points, with a search for the band edges over many further k-points): 14 s on 16 vCPUs (Intel Xeon).", "Together these used 8.7 vCPU-minutes."]}}